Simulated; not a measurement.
{"formula": "Ti2Sn", "space_group": "P6_3/mmc", "property": "pair of antisites", "of": {"defect": "Sn and Ti on each other's sites", "charge": 0}, "method": {"name": "r²SCAN supercell, relaxed in a fixed cell", "program": "dft", "known_error": "It wasn't checked against measurement; in seven tests a larger cell changed it by up to 0.34 eV, and may change it by more where the two atoms aren't neighbours or leave their sites."}, "notes": ["Those differ slightly, which adds to the error of any difference between the runs, and can by itself fail a check.", "An element's sites are numbered in the order in which the structure lists them.", "The values leave out spin–orbit coupling.", "The remaining notes are on the crystal's structure and ground state.", "A real form can lie above another if it is made at high pressure or temperature. DFT can also misrank two forms, as r²SCAN puts rutile above anatase, and hcp Co above bcc."], "structure": {"cell": {"a": 4.734, "c": 5.626}, "sites": [["Ti", "2a", 0, 0, 0], ["Ti", "2c", "1/3", "2/3", 0.25], ["Sn", "2d", "1/3", "2/3", 0.75]], "relaxed_in": "r²SCAN", "starting_structure": "a measured one from the Crystallography Open Database"}, "values": {"energy_to_exchange_two_nearby_atoms_eV": null}, "ground_state": {"method": "r²SCAN", "program": "dft", "energy_above_hull_meV_per_atom": 13, "magnetic_order": "none"}, "notes_on_the_results": {"notes": ["Its energy isn't settled. It changes the moments of atoms over 5.0 Å away by up to 0.9 μB, so either its own holes or electrons have settled far from it, or the whole supercell has turned magnetic. In a supercell of 48 atoms that repeats every 9.5 Å, the calculation gave 1.79 eV for the exchange of Sn–Ti1 (3.07 Å). The cell's net moment changed by 1.50 μB. A lone swap's energy in this crystal may be very different, so nothing here counts as a value. A learned potential (PET-OMat) gave DFT its first guess.", "The remaining notes are on the crystal's structure and ground state.", "The crystal lies 13 meV per atom above another structure of this formula, one from the Materials Project in space group P6_3/mmc, which starts out like this one and relaxes to a lower minimum."]}, "run_times": {"this_property": ["The learned potential PET-OMat, relaxations of a supercell with an antisite pair (48 atoms, 3 defect positions): 32 s on 16 vCPUs (AMD EPYC).", "r²SCAN relaxation in a fixed cell, 7 runs (48 atoms, 3×3×3 k-mesh): from 52 s (5 steps) to 3.4 min (spin-polarised, 6 steps) on 16 vCPUs (AMD EPYC), summing to 11 min.", "r²SCAN single point, with its SCF unconverged (48 atoms, 3×3×3 k-mesh, spin-polarised): 13 min on 16 vCPUs (AMD EPYC).", "r²SCAN single point, 2 runs (48 atoms, 3×3×3 k-mesh, spin-polarised): 11 to 18 min each on 32 vCPUs (AMD EPYC).", "r²SCAN single point (48 atoms, 3×3×3 k-mesh, spin-polarised): 73 min on 16 vCPUs (AMD EPYC).", "r²SCAN single point, 2 runs (6 atoms): 5 s (6×6×6 k-mesh) and 10 s (1,440 k-points) on 4 vCPUs (AMD EPYC).", "r²SCAN single point (48 atoms, 180 k-points, spin-polarised): 7.9 min on 16 vCPUs (AMD EPYC).", "Together these used 44 vCPU-hours.", "Its runs, timed or not, include those on the perfect crystal."]}}